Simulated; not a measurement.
{"material": "amorphous InTaO₄ on monolayer MoS₂", "family": "amorphous insulators on monolayer channels", "design": {"channel": "MoS2", "host": "In", "guest": "Ta", "share": 0.5, "nitrogen": 0}, "what": "one periodic stack of amorphous InTaO₄ and monolayer MoS₂, with two interfaces", "formula": "In19Mo12Ta19H8O80S24", "method": "A stack is periodic, with one perfect trigonal prismatic sheet of 12 formula units between the two faces of a film of the insulator. The film was melted and quenched alone by the learned potential PET-MAD, with every mass set to 25 u, and four hydrogens on each face, which extra anions balance (two H₂O in an oxide). Restraints kept it within 21 Å, the anions apart, and each hydrogen on an anion near its face. That potential, with D3's dispersion, laid the sheet on the film and set the stack's height. Then r²SCAN+rVV10 relaxed its atoms for up to about eight steps at Γ, and r²SCAN at one other k-point lined up the sheet and the film's middle by the potentials at their atoms. The insulator's edges are medians over 6 cells of the glass alone, which PET-MAD quenched and r²SCAN relaxed. They are from PBE0 with 1/ε∞ of exact exchange, in one snapshot of PET-MAD's zero-point and 300 K vibrations. The sheet is cut from the 2H crystal, as r²SCAN+rVV10 relaxes that. Its edges are the free sheet's in HSE06, each moved as spin–orbit coupling moves r²SCAN's. The code is our DFT code, but for the crystal, the spin–orbit shifts and the glass's ε∞, which are VASP's.", "check_against_measurements": {"summary": "This method failed its check, against 20 barriers for holes by photoemission on MoS₂ and WS₂ of one or more layers. A change of insulator was 1.31 eV off (root mean square), where 0.5 was allowed and predicting no change gives 1.28. The values were 1.0 eV off, and the worst, one each of TiO₂ and ZnO, 2.5 eV. Three changes of channel on silica were 0.95 eV off, against 0.57. Six conduction edges by internal photoemission were from 0.4 eV too low to 1.4 eV too high. These figures are from before hydrogen was tethered to the anions in the melt. The channel's gap, which the barrier for electrons subtracts, is unchecked, as are the density, the permittivity and the bonds.", "properties": {}}, "caveats": ["The barriers rest on the dipoles of the film's faces, which the potential and the assumed amount of hydrogen set, and the standard errors leave that out. The potential feels no long-range field, and nothing keeps a film unpolarised. So a stack's barriers are for the film's middle, between faces whose own can differ by 2 eV. An insulator that is grown on a sheet may meet it quite differently, and its screening of the sheet's gap isn't included.", "A stack has a gap if r²SCAN gives it over 0.3 eV at its one k-point. The others are averaged in, and the mean is unsound if they are the majority.", "By our own rule, a cell is partly crystallised if its cations' strongest Bragg peak is over half a perfect crystal's. Glassy ones have 0.15 to 0.4 of it, and some lie between.", "The hybrid's gaps of these glasses can miss those of real films by about 2 eV either way. Silica's is 9.9 eV against a measured 8.9 (Afanas'ev and Stesmans, 2000).", "The quick quench leaves defects in some films, such as molecules of water, or silicon with under four anions."], "this_stack": {"electron_barrier_ev": 0.598, "hole_barrier_ev": 2.031, "r2scan_gap_at_one_k_point_ev": 2.125}, "mean_of_all_stacks": {"electron_barrier_ev": 0.655, "hole_barrier_ev": 1.969, "percent_with_a_gap": 100.0}, "partly_crystallised": false, "strongest_bragg_peak_of_the_cations": 0.232, "closest_pair_across_without_hydrogen": {"atoms": "S–O", "angstrom": 2.8}, "hydrogens_on_no_anion": 0, "oxygens_with_two_or_more_hydrogens": 1, "quench_ps": 15.0, "structure_from_learned_potential": {"lattice_angstrom": [[11.0, 0.0, 0.0], [-5.5, 9.526, 0.0], [0.0, 0.0, 24.747]], "sites_fractional": [["Mo", 0.1697, 0.6674, 0.0555], ["S", 0.8388, 0.3353, 0.9928], ["S", 0.8354, 0.3341, 0.1181], ["Mo", 0.3355, 0.0007, 0.0556], ["S", 0.0028, 0.6675, 0.9926], ["S", 0.0027, 0.6676, 0.1182], ["Mo", 0.1687, 0.1681, 0.0553], ["S", 0.8344, 0.8327, 0.9932], ["S", 0.837, 0.8342, 0.1176], ["Mo", 0.3357, 0.5012, 0.0555], ["S", 0.0021, 0.1689, 0.993], ["S", 0.0024, 0.1677, 0.1185], ["Mo", 0.5028, 0.8341, 0.0557], ["S", 0.1693, 0.5009, 0.9929], ["S", 0.1701, 0.5018, 0.1185], ["Mo", 0.5025, 0.3351, 0.0542], ["S", 0.1692, 0.0012, 0.9928], ["S", 0.1694, 0.0017, 0.1183], ["Mo", 0.6682, 0.6665, 0.0557], ["S", 0.3346, 0.3349, 0.992], ["S", 0.3364, 0.3346, 0.1177], ["Mo", 0.8356, 0.0012, 0.0554], ["S", 0.5024, 0.6676, 0.9929], ["S", 0.5019, 0.6673, 0.1186], ["Mo", 0.67, 0.1678, 0.0545], ["S", 0.3363, 0.8343, 0.9926], ["S", 0.3362, 0.8349, 0.1186], ["Mo", 0.8361, 0.5007, 0.0552], ["S", 0.5005, 0.1659, 0.9924], ["S", 0.5046, 0.1708, 0.1162], ["Mo", 0.003, 0.834, 0.0553], ["S", 0.6701, 0.502, 0.9921], ["S", 0.6687, 0.4999, 0.118], ["Mo", 0.0035, 0.3349, 0.056], ["S", 0.6691, 1.0, 0.9922], ["S", 0.6691, 0.0022, 0.118], ["O", 0.352, 0.7498, 0.539], ["O", 0.7949, 0.3662, 0.3386], ["O", 0.0236, 0.8703, 0.6689], ["O", 0.3986, 0.9943, 0.6118], ["O", 0.4251, 0.0507, 0.4487], ["In", 0.8354, 0.5186, 0.474], ["Ta", 0.9883, 0.4454, 0.3639], ["In", 0.3026, 0.9663, 0.2758], ["O", 0.6497, 0.498, 0.5096], ["O", 0.0751, 0.2199, 0.8223], ["O", 0.6013, 0.6988, 0.4582], ["In", 0.232, 0.1516, 0.7516], ["O", 0.1725, 0.1636, 0.378], ["O", 0.466, 0.3312, 0.3878], ["O", 0.787, 0.846, 0.7929], ["In", 0.5099, 0.225, 0.8443], ["O", 0.684, 0.3113, 0.4506], ["O", 0.9185, 0.6161, 0.7531], ["In", 0.441, 0.4833, 0.7962], ["O", 0.3329, 0.816, 0.321], ["O", 0.7092, 0.6361, 0.7169], ["O", 0.3293, 0.0952, 0.6937], ["O", 0.1967, 0.9123, 0.3928], ["In", 0.715, 0.7646, 0.3849], ["O", 0.505, 0.8245, 0.6478], ["O", 0.4986, 0.6676, 0.7496], ["O", 0.4275, 0.8242, 0.8335], ["O", 0.2389, 0.8498, 0.749], ["Ta", 0.0346, 0.8898, 0.5185], ["O", 0.9641, 0.7324, 0.474], ["O", 0.9601, 0.4345, 0.4399], ["O", 0.0947, 0.8815, 0.2872], ["O", 0.666, 0.2976, 0.8981], ["O", 0.1734, 0.044, 0.477], ["Ta", 0.7807, 0.0284, 0.5251], ["In", 0.6514, 0.6598, 0.5537], ["O", 0.3786, 0.5163, 0.4169], ["O", 0.5641, 0.6209, 0.63], ["O", 0.536, 0.648, 0.8504], ["In", 0.9123, 0.802, 0.7422], ["Ta", 0.3933, 0.6518, 0.4811], ["In", 0.221, 0.8853, 0.665], ["O", 0.0745, 0.2503, 0.4768], ["Ta", 0.6911, 0.1258, 0.7389], ["O", 0.1166, 0.5095, 0.7625], ["O", 0.1155, 0.6657, 0.6606], ["O", 0.597, 0.0441, 0.5347], ["O", 0.5515, 0.6751, 0.3253], ["O", 0.5544, 0.354, 0.6851], ["Ta", 0.2775, 0.854, 0.8206], ["O", 0.2901, 0.3597, 0.7403], ["O", 0.5855, 0.0246, 0.3618], ["O", 0.6235, 0.2767, 0.583], ["O", 0.3464, 0.2745, 0.8343], ["O", 0.851, 0.061, 0.6001], ["O", 0.0905, 0.0552, 0.5783], ["O", 0.6132, 0.9262, 0.7447], ["O", 0.7964, 0.8851, 0.68], ["O", 0.8316, 0.4914, 0.6557], ["In", 0.9605, 0.6533, 0.6015], ["In", 0.6693, 0.6621, 0.2587], ["O", 0.0506, 0.9861, 0.7841], ["O", 0.3244, 0.0236, 0.8509], ["O", 0.3932, 0.0967, 0.3451], ["O", 0.9343, 0.8995, 0.3958], ["Ta", 0.4824, 0.8912, 0.5817], ["Ta", 0.5146, 0.4718, 0.4478], ["O", 0.8231, 0.7065, 0.3209], ["O", 0.4343, 0.0676, 0.2165], ["In", 0.3594, 0.6329, 0.3469], ["O", 0.7315, 0.8594, 0.235], ["Ta", 0.0021, 0.5214, 0.7116], ["Ta", 0.9693, 0.0088, 0.6386], ["Ta", 0.0139, 0.8051, 0.3536], ["O", 0.8008, 0.3548, 0.7446], ["Ta", 0.6052, 0.7442, 0.6853], ["In", 0.8184, 0.306, 0.6125], ["O", 0.968, 0.9865, 0.8922], ["O", 0.426, 0.5182, 0.5186], ["O", 0.937, 0.2485, 0.368], ["O", 0.9461, 0.4931, 0.5482], ["Ta", 0.0473, 0.3913, 0.5141], ["Ta", 0.3049, 0.1373, 0.4101], ["O", 0.626, 0.8421, 0.5491], ["O", 0.5625, 0.13, 0.7839], ["O", 0.9794, 0.3596, 0.6714], ["O", 0.158, 0.5019, 0.3292], ["Ta", 0.5969, 0.8185, 0.8147], ["O", 0.8565, 0.2351, 0.5353], ["Ta", 0.9192, 0.038, 0.8258], ["O", 0.6503, 0.1527, 0.6668], ["O", 0.0729, 0.1465, 0.6877], ["In", 0.0765, 0.3065, 0.742], ["O", 0.597, 0.4183, 0.7938], ["Ta", 0.4726, 0.2025, 0.637], ["O", 0.2008, 0.5466, 0.4766], ["Ta", 0.4006, 0.933, 0.3859], ["O", 0.601, 0.4569, 0.2592], ["O", 0.693, 0.5557, 0.4067], ["O", 0.1307, 0.8363, 0.5688], ["O", 0.7759, 0.0572, 0.4475], ["O", 0.7297, 0.9862, 0.8537], ["O", 0.1123, 0.7191, 0.8563], ["O", 0.3692, 0.2444, 0.5925], ["In", 0.736, 0.1951, 0.4021], ["Ta", 0.7083, 0.4659, 0.7304], ["In", 0.2274, 0.2478, 0.5362], ["O", 0.8641, 0.7678, 0.5747], ["O", 0.0075, 0.6326, 0.3643], ["O", 0.4059, 0.7749, 0.4198], ["In", 0.5396, 0.2028, 0.5085], ["O", 0.894, 0.9537, 0.5043], ["In", 0.978, 0.1072, 0.4111], ["O", 0.866, 0.1434, 0.7623], ["O", 0.7678, 0.9563, 0.3357], ["O", 0.1496, 0.3779, 0.5692], ["In", 0.6482, 0.4318, 0.3356], ["O", 0.391, 0.2752, 0.4791], ["H", 0.7689, 0.9329, 0.2967], ["H", 0.6901, 0.9776, 0.3392], ["H", 0.4892, 0.1651, 0.227], ["H", 0.8039, 0.8931, 0.2079], ["H", 0.258, 0.2409, 0.8535], ["H", 0.0512, 0.9796, 0.897], ["H", 0.0412, 0.6318, 0.8409], ["H", 0.7037, 0.2352, 0.8976]]}, "structure_after_r2scan": {"lattice_angstrom": [[11.0, 0.0, 0.0], [-5.5, 9.526, 0.0], [0.0, 0.0, 24.747]], "sites_fractional": [["Mo", 0.1767, 0.6996, 0.0571], ["S", 0.8461, 0.3675, 0.9949], ["S", 0.8434, 0.3665, 0.1207], ["Mo", 0.3441, 0.0333, 0.0575], ["S", 0.0098, 0.6993, 0.9939], ["S", 0.0104, 0.7002, 0.1204], ["Mo", 0.1769, 0.1998, 0.0573], ["S", 0.8414, 0.8648, 0.9946], ["S", 0.8449, 0.8668, 0.1196], ["Mo", 0.3435, 0.5335, 0.0574], ["S", 0.0102, 0.2003, 0.9943], ["S", 0.0102, 0.199, 0.1206], ["Mo", 0.5106, 0.8666, 0.0574], ["S", 0.1767, 0.5328, 0.9942], ["S", 0.1776, 0.5341, 0.1208], ["Mo", 0.5104, 0.3673, 0.0567], ["S", 0.1779, 0.0334, 0.9943], ["S", 0.1774, 0.0329, 0.1204], ["Mo", 0.6763, 0.6991, 0.0576], ["S", 0.3428, 0.3671, 0.994], ["S", 0.344, 0.3665, 0.1203], ["Mo", 0.8432, 0.0332, 0.0571], ["S", 0.5103, 0.6999, 0.9943], ["S", 0.5099, 0.6994, 0.1208], ["Mo", 0.6776, 0.2003, 0.0569], ["S", 0.344, 0.8666, 0.9942], ["S", 0.3431, 0.8658, 0.1202], ["Mo", 0.8437, 0.5334, 0.0574], ["S", 0.5094, 0.1993, 0.994], ["S", 0.5116, 0.2021, 0.1192], ["Mo", 0.0105, 0.8663, 0.0569], ["S", 0.6775, 0.5338, 0.9938], ["S", 0.6766, 0.5328, 0.1206], ["Mo", 0.0111, 0.3668, 0.058], ["S", 0.6768, 0.0331, 0.9938], ["S", 0.6769, 0.0337, 0.1204], ["O", 0.3551, 0.7315, 0.5402], ["O", 0.7804, 0.3525, 0.3385], ["O", 0.0278, 0.8521, 0.6629], ["O", 0.3903, 0.9836, 0.6101], ["O", 0.4072, 0.0306, 0.4483], ["In", 0.8204, 0.5049, 0.4733], ["Ta", 0.9745, 0.4295, 0.3626], ["In", 0.2869, 0.9494, 0.2747], ["O", 0.6361, 0.4884, 0.5106], ["O", 0.1052, 0.1988, 0.8145], ["O", 0.5868, 0.6884, 0.4638], ["In", 0.2457, 0.1359, 0.7643], ["O", 0.1632, 0.1565, 0.3761], ["O", 0.4571, 0.3145, 0.3886], ["O", 0.7929, 0.8378, 0.7916], ["In", 0.535, 0.2385, 0.8432], ["O", 0.6677, 0.2977, 0.4514], ["O", 0.9261, 0.6081, 0.7489], ["In", 0.4502, 0.4818, 0.7987], ["O", 0.3213, 0.801, 0.3193], ["O", 0.7113, 0.627, 0.7127], ["O", 0.3281, 0.0791, 0.6972], ["O", 0.184, 0.896, 0.3902], ["In", 0.7005, 0.752, 0.3873], ["O", 0.4927, 0.8126, 0.6515], ["O", 0.5069, 0.6636, 0.7506], ["O", 0.4501, 0.848, 0.8366], ["O", 0.2506, 0.8179, 0.7489], ["Ta", 0.024, 0.8752, 0.5118], ["O", 0.942, 0.7183, 0.4652], ["O", 0.9419, 0.416, 0.4386], ["O", 0.0782, 0.8632, 0.2869], ["O", 0.6921, 0.2912, 0.8949], ["O", 0.1559, 0.0276, 0.4695], ["Ta", 0.7783, 0.0242, 0.5258], ["In", 0.6513, 0.659, 0.5522], ["O", 0.3717, 0.5026, 0.415], ["O", 0.5587, 0.6144, 0.6284], ["O", 0.5432, 0.653, 0.8515], ["In", 0.9116, 0.7905, 0.7364], ["Ta", 0.3764, 0.6312, 0.479], ["In", 0.2284, 0.8709, 0.6695], ["O", 0.0583, 0.2367, 0.4797], ["Ta", 0.7078, 0.1242, 0.7389], ["O", 0.1283, 0.4914, 0.7576], ["O", 0.1195, 0.6536, 0.6575], ["O", 0.588, 0.028, 0.5341], ["O", 0.5416, 0.6624, 0.3259], ["O", 0.5595, 0.3392, 0.6853], ["Ta", 0.2993, 0.8693, 0.8178], ["O", 0.3108, 0.3418, 0.7427], ["O", 0.5719, 0.0125, 0.3629], ["O", 0.6048, 0.2566, 0.5834], ["O", 0.3887, 0.3112, 0.8546], ["O", 0.8687, 0.0657, 0.5969], ["O", 0.0935, 0.0442, 0.5721], ["O", 0.6258, 0.9224, 0.7438], ["O", 0.7982, 0.8757, 0.6748], ["O", 0.8334, 0.4825, 0.6534], ["In", 0.9646, 0.652, 0.6015], ["In", 0.658, 0.6515, 0.2585], ["O", 0.0504, 0.9613, 0.7805], ["O", 0.3271, 0.0518, 0.8272], ["O", 0.3789, 0.0802, 0.3436], ["O", 0.9204, 0.889, 0.3927], ["Ta", 0.4774, 0.8776, 0.5835], ["Ta", 0.4985, 0.4504, 0.4491], ["O", 0.8062, 0.6838, 0.3217], ["O", 0.4218, 0.0522, 0.2164], ["In", 0.3469, 0.6177, 0.344], ["O", 0.7215, 0.8485, 0.2357], ["Ta", 0.01, 0.508, 0.7099], ["Ta", 0.9753, 0.9967, 0.6336], ["Ta", 0.9981, 0.7883, 0.3533], ["O", 0.8099, 0.3489, 0.7431], ["Ta", 0.6053, 0.7382, 0.6843], ["In", 0.8083, 0.2953, 0.6126], ["O", 0.9822, 0.9833, 0.8908], ["O", 0.3971, 0.4877, 0.5163], ["O", 0.9246, 0.2333, 0.3672], ["O", 0.9363, 0.4877, 0.5455], ["Ta", 0.0328, 0.3847, 0.514], ["Ta", 0.2908, 0.1218, 0.4077], ["O", 0.6347, 0.8453, 0.5586], ["O", 0.579, 0.1269, 0.7848], ["O", 0.9792, 0.3473, 0.6686], ["O", 0.145, 0.486, 0.3282], ["Ta", 0.6097, 0.8216, 0.8149], ["O", 0.8405, 0.2284, 0.5351], ["Ta", 0.933, 0.027, 0.8233], ["O", 0.6604, 0.137, 0.6668], ["O", 0.0785, 0.1319, 0.6828], ["In", 0.0959, 0.2929, 0.7359], ["O", 0.6094, 0.4191, 0.7919], ["Ta", 0.4567, 0.1918, 0.6375], ["O", 0.1839, 0.5348, 0.4732], ["Ta", 0.3859, 0.9156, 0.385], ["O", 0.5843, 0.4455, 0.2592], ["O", 0.6748, 0.5437, 0.4075], ["O", 0.1233, 0.8167, 0.5563], ["O", 0.7663, 0.0481, 0.4479], ["O", 0.7481, 0.986, 0.853], ["O", 0.1451, 0.7492, 0.8615], ["O", 0.354, 0.2451, 0.5991], ["In", 0.724, 0.1834, 0.4024], ["Ta", 0.7166, 0.4599, 0.7273], ["In", 0.2231, 0.2526, 0.5383], ["O", 0.8642, 0.7627, 0.5732], ["O", 0.9949, 0.6166, 0.3639], ["O", 0.3914, 0.7565, 0.418], ["In", 0.5249, 0.1777, 0.5083], ["O", 0.8809, 0.9392, 0.5013], ["In", 0.9691, 0.0964, 0.4122], ["O", 0.8839, 0.142, 0.7634], ["O", 0.7498, 0.9409, 0.3359], ["O", 0.1362, 0.377, 0.5697], ["In", 0.6392, 0.4254, 0.335], ["O", 0.3767, 0.2538, 0.4801], ["H", 0.7532, 0.9193, 0.2969], ["H", 0.6723, 0.9623, 0.339], ["H", 0.473, 0.1506, 0.2258], ["H", 0.7943, 0.8846, 0.2086], ["H", 0.2984, 0.2617, 0.8717], ["H", 0.0733, 0.9986, 0.9015], ["H", 0.0618, 0.6624, 0.8522], ["H", 0.7187, 0.2197, 0.8947]]}, "definitions": "The barrier for holes is the channel's valence edge less the insulator's, and that for electrons is the insulator's conduction edge less the channel's. By our own rule, the glass's valence edge passes over one filled level for every 20 anions, which in oxides usually puts it 0.2 to 0.7 eV under the highest, and with nitrogen can put it further. Its conduction edge passes over up to as many empty levels that are spread over fewer than ten atoms.", "run_times": ["r²SCAN and HSE06 on the channel in our DFT code, 2 runs (3 to 12 atoms): 8 to 30 s each on 16 vCPUs (AMD EPYC, Intel Xeon).", "melt, quench and vibrations of the glass with PET-MAD, 6 runs (108 atoms): 1,815 to 2,124 s each on 4 vCPUs (AMD EPYC).", "r²SCAN relaxation of the glass in our DFT code, 6 runs (108 atoms): 241 to 476 s each on 16 vCPUs (AMD EPYC).", "levels of the glass in our DFT code, once with HSE06 and twice with dielectric-dependent PBE0, 6 runs (108 atoms): 308 to 527 s each on 16 vCPUs (AMD EPYC, Intel Xeon).", "melt and quench of the film with PET-MAD, 16 runs (126 atoms): 1,960 to 2,379 s each on 4 vCPUs (AMD EPYC).", "relaxation of the sheet on the film with PET-MAD and D3, 16 runs (162 atoms): 306 to 633 s each on 4 vCPUs (AMD EPYC, Intel Xeon).", "r²SCAN+rVV10 relaxation of the stack in our DFT code, 16 runs (162 atoms): 56 to 187 s each on 16 vCPUs (AMD EPYC, Intel Xeon)."]}